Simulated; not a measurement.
{"formula": "Li2ZnSi", "space_group": "P6_3/mmc", "property": "relaxed structure and formation energy", "method": {"name": "r²SCAN", "program": "dft", "known_error": "On alloys and other crystals with few anions or none in our tests, it missed measured formation enthalpies by 0.05 eV per atom and volumes by 1.5% on average. Its competing phases and elements may have used one too. Put on one zero, their energies agreed within 0.13 meV per atom in nine of ten, but about one magnetic run in fifty ended in another state."}, "notes": ["A learned potential took the relaxation's first steps, and DFT finished it. No distortion of lower symmetry was looked for, except any that an order of spins or orbitals brings, so the crystal may be unstable against one.", "The hull is built from a list of measured and predicted phases of these elements, in the same method. Most of those were relaxed by a learned potential and then loosely by DFT, which in a few left the potential's cell as it was.", "The states at the Fermi level are averaged over about 0.1 eV.", "The formation energy is relative to bcc Li, hcp Zn and diamond Si."], "caution": "Some of these results are doubtful; see the notes after them.", "structure": {"cell": {"a": 4.186, "c": 8.23}, "sites": [["Li", "4f", "1/3", "2/3", 0.5841], ["Zn", "2b", 0, 0, 0.25], ["Si", "2c", "1/3", "2/3", 0.25]], "relaxed_in": "r²SCAN", "before_relaxation": {"source": "a measured one from the Crystallography Open Database", "space_group": "P-3m1", "cell": {"a": 4.247, "c": 16.448}, "sites": [["Li", "2d", "1/3", "2/3", 0.042], ["Li", "2d", "1/3", "2/3", 0.208], ["Li", "2d", "1/3", "2/3", 0.542], ["Li", "2d", "1/3", "2/3", 0.708], ["Zn", "2c", 0, 0, 0.115], ["Zn", "2c", 0, 0, 0.365], ["Si", "2d", "1/3", "2/3", 0.375], ["Si", "2d", "1/3", "2/3", 0.875]]}}, "values": {"formation_energy_eV_per_atom": -0.319, "energy_above_hull_meV_per_atom": 0, "cohesive_energy_eV_per_atom": 2.64, "band_gap_eV": 0.0, "states_at_fermi_level_per_eV_per_atom": 0.09, "unenhanced_sommerfeld_coefficient_mJ_per_K2_per_mol_of_atoms": 0.21, "density_g_per_cm3": 2.85, "volume_Å3_per_atom": 15.61, "magnetic_order": "none", "dimensions_of_bonding": 3, "is_polar": false, "nearest_neighbours_Å": {"Zn–Si": 2.42, "Li–Li": 2.73}, "neighbours": {"Li": "4 Li (1 at 2.73 and 3 at 2.79 Å), 4 Si (1 at 2.75 and 3 at 2.78 Å) and 3 Zn at 2.78 Å", "Zn": "3 Si at 2.42 Å and 6 Li at 2.78 Å", "Si": "3 Zn at 2.42 Å and 8 Li (2 at 2.75 and 6 at 2.78 Å)"}, "lowest_mixture_of_other_formulas": [{"formula": "Li5Zn2Si2", "space_group": "P-3m1", "share_of_atoms": 0.75, "formation_energy_eV_per_atom": -0.298, "structure_is_by_analogy": true}, {"formula": "LiZnSi", "space_group": "P-6m2", "share_of_atoms": 0.25, "formation_energy_eV_per_atom": -0.2, "structure_is_by_analogy": true}], "energy_above_that_mixture_meV_per_atom": -46}, "measured": ["Measured at an unlisted temperature, in space group P-3m1: a = 4.247 Å and c = 16.448 Å (Schönemann et al., Zeitschrift für anorganische und allgemeine Chemie 382, 40, 1971; COD 1528031). The relaxed volume is 2.8% smaller. The relaxed crystal is more symmetric than the measured one: its cell's shape differs by strains of up to 1.0%, and its atoms are displaced by up to 0.16 Å. The measured crystal has twice as many atoms in its primitive cell.", "Measured on Li2ZnSi (P-3m1): volume 16.06 Å³/atom (diffraction)."], "notes_on_the_results": {"notes": ["The crystal's relaxation began in space group P-3m1 with 16 atoms in the primitive cell, and ended within 0.03 Å of the higher symmetry of space group P6_3/mmc.", "Learned potentials relaxed some other structures of this formula and put them higher, and DFT didn't calculate them, so one may still be lower.", "The relaxed crystal is itself among the listed phases, one from the Materials Project, and the Materials Project or the COD lists a sample in its space group.", "No moments survive from a start with parallel spins.", "Its electrons could fill whole bands, but these overlap the next by at least 1.14 eV."]}, "run_times": {"relaxation_and_ground_state": ["r²SCAN single point, 6 runs: from 5 s (8 atoms, 405 k-points, light settings) to 11 s (16 atoms, 225 k-points, light settings) on 4 vCPUs (AMD EPYC), summing to 47 s.", "r²SCAN single point (16 atoms, 225 k-points, spin-polarised, light settings): 6 s on 16 vCPUs (AMD EPYC).", "r²SCAN relaxation, 3 runs (16 atoms): from 9 s to 12 s (both of those: 225 k-points, 5 steps) on 16 vCPUs (AMD EPYC), summing to 31 s.", "r²SCAN relaxation (8 atoms, 405 k-points, 4 steps): 8 s on 4 vCPUs (AMD EPYC).", "r²SCAN single point with band energies (8 atoms, 500 k-points, bands at 158 k-points): 11 s on 4 vCPUs (AMD EPYC).", "Together these used 14 vCPU-minutes."]}}